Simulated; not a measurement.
{"formula": "Ag3SbSe2S2", "space_group": "C2", "property": "point defect", "of": {"defect": "S on Se's site"}, "method": {"name": "r²SCAN+rVV10 supercell at one k-point, searched from several starting structures in PBEsol, corrected for its size, and set against HSE06's band edges", "program": "VASP 6.6.1, with our DFT code for the band edges and the permittivity, and pydefect 0.10.1 for the correction"}, "notes": ["Charges from +2 to −2 were calculated, in a supercell of 48 atoms whose images lie 10.7 Å apart. There, at one mean-value k-point, away from Γ, VASP relaxed 16 defect structures with PBEsol, and then, with r²SCAN+rVV10, the best at each charge that the defect held. A relaxation stops, often at its first step in the second functional, once it is predicted to gain under 4 meV more in the first or 8 meV in the second, and that gain is counted. One that runs out of steps may have up to 50 meV left. The size correction (after Kumagai and Oba) uses a static permittivity of 10.7 to 14.6 by axis.", "An electron that might trap itself beside it wasn't sought. Only the nearest neighbours are listed, so longer bonds may be left out.", "The remaining notes are on the crystal's structure and ground state.", "r²SCAN+rVV10 puts Cu's and Ag's filled d levels too high, so such a compound's gap is typically 0.6 to 1.1 eV too narrow, and can close."], "caution": "Some of these results are doubtful; see the notes after them.", "structure": {"cell": {"a": 12.639, "b": 5.698, "c": 6.149, "beta": 118.61}, "sites": [["Ag", "2a", 0, 0, 0], ["Ag", "4c", 0.2191, 0.3434, 0.2694], ["Sb", "2b", 0, 0.4438, 0.5], ["Se", "4c", 0.1435, 0.169, 0.8354], ["S", "4c", 0.1099, 0.6717, 0.3511]], "relaxed_in": "r²SCAN+rVV10", "starting_structure": "a calculated one from the Open Quantum Materials Database"}, "values": {"stable_charges": null, "transition_levels": null, "formation_energy_with_fermi_level_at_valence_band_top_eV": null, "formation_energy_with_fermi_level_in_mid_gap_eV": null}, "ground_state": {"method": "r²SCAN+rVV10", "program": "our DFT code", "energy_above_hull_meV_per_atom": 42, "magnetic_order": "none"}, "notes_on_the_results": {"notes": ["The band edges are HSE06's, by our DFT code, 1.1 eV apart. Aligned by the mean electrostatic potential, HSE06's valence-band top lies 0.38 eV below r²SCAN+rVV10's, and its conduction-band bottom 0.17 eV above r²SCAN+rVV10's, whose gap is 0.53 eV with the supercell's settings. These values leave out spin–orbit coupling, which hardly changes the ground state's gap. Unless it is said below, a deep level stays put while those edges move, so its depth changes by that edge's shift.", "The defect's levels aren't settled, since at a charge of +2 the whole cell rearranged. Started from the same rearrangement, the perfect supercell gains nothing that matters in PBEsol, so the rearrangement is the defect's own, and reaches too far for this cell.", "The study goes on without counting those runs of the defect, so none of the numbers below is settled. That leaves no calculated state at a charge of +2, though one there may be stable. It may lie far lower, so any formation energy below may be far too high, and any charge beyond those that were calculated is a guess. The states that are counted give no level in the gap.", "At a charge of 0, it has 1 Sb at 2.40 Å and 3 Ag at 2.45 to 2.69 Å, where Se had 1 Sb at 2.53 Å and 3 Ag at 2.57 to 2.82 Å.", "Formation energy, not settled: 0.06 eV with the Fermi level in mid-gap (0.06 eV at the valence-band top and 0.06 eV at the conduction-band bottom), under the conditions of growth that favour the defect most, with chemical potentials, counted from the elements at 0 K, of −0.11 eV for S and −0.05 eV for Se, in equilibrium with solid Ag₃SbS₃ from the Materials Project, solid Ag₂Se from the Materials Project and solid AgSbS₂ from the Materials Project. These energies put the crystal 42 meV per atom above its competing phases of other formulas, so it is taken as level with them, which narrows the chemical potentials' range or fixes them.", "At a charge of +2 at least one starting structure didn't settle, or rearranged the whole cell, and is left out.", "The remaining notes are on the crystal's structure and ground state.", "The crystal's relaxation moved far from the starting structure."], "on_the_method": {"known_error": "This sort of defect wasn't checked systematically, but donors' levels deeper than 0.1 eV were 0.4 eV from measured ones on average, and anion vacancies' 0.6 eV; formation energies were 0.5 eV off for Schottky and Frenkel pairs, nearly all in halides, and a like calculation of neutral oxygen vacancies was 0.8 eV off."}}, "run_times": {"this_property": ["Our DFT code, r²SCAN single point, 2 runs (8 atoms): 22 s (200 k-points) and 46 s (48 k-points) on 4 vCPUs.", "Our DFT code, r²SCAN single point with band energies (8 atoms, 120 k-points, bands at 172 k-points): 19 s on 16 vCPUs (AMD EPYC).", "Our DFT code, r²SCAN single point with band energies (8 atoms, 120 k-points, bands at 5 k-points): 25 s on 4 vCPUs (AMD EPYC).", "Our DFT code, HSE06 single point with band energies (8 atoms, 75 k-points, bands at 2 k-points): 96 s on 16 vCPUs (AMD EPYC).", "Our DFT code, r²SCAN single point with band energies (8 atoms, 5×5×5 k-mesh, bands at 4 k-points): 16 s on 4 vCPUs (AMD EPYC).", "Our DFT code, r²SCAN DFPT Γ-point phonons, permittivity and Born charges with their ground state (8 atoms, 200 k-points, further k-points of its own for the field's response): 2.3 min on 16 vCPUs (AMD EPYC).", "pydefect, finite-size charge corrections, 15 runs: 2 to 3 s each on 4 vCPUs (AMD EPYC), summing to 35 s.", "Its runs, timed or not, include those on the perfect crystal, and any on an element, but not those behind its hull of competing phases."]}}